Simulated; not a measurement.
{"title": "Co-reactant's ligand exchange, on β-Si₃N₄(0001) with 6.0 NH₂ and 6.0 NH per nm²: first MoF₆ binds at N–H and loses F as HF; and in this step N₂H₄ replaces the grafted group's F with NHNH₂, releasing HF", "sort": "co-reactant's ligand exchange", "process": "Steps of this sort occur in a co-reactant's half-cycle of atomic layer deposition. These molecules and this surface are one of many combinations that were calculated for comparison, and need not be a working process.", "equation": "N–MoF₅* + N₂H₄ → N–MoF₄(NHNH₂)* + HF", "notation": "A star marks what is bound to the surface. The atoms before a grafted atom count the surface's hydrogens that its ligands have taken, and it may be bonded to more.", "surface": "β-Si₃N₄(0001) with 6.0 NH₂ and 6.0 NH per nm², carrying the product of N–H* + MoF₆ → N–MoF₅* + HF. Its Mo atom is bonded to one N of the face's own. Beyond those equations, a proton has moved between the face's own groups, making an NH₂ bonded to two Si", "molecules": ["MoF₆, molybdenum hexafluoride", "N₂H₄, hydrazine", "HF, hydrogen fluoride"], "series": [{"series": "on several surfaces: first MoF₆ binds at X–H and loses F as HF; and in this step N₂H₄ replaces the grafted group's F with NHNH₂, releasing HF", "what_changes": "the surface", "here": "β-Si₃N₄(0001) with 6.0 NH₂ and 6.0 NH per nm²"}, {"series": "on β-Si₃N₄(0001) with 6.0 NH₂ and 6.0 NH per nm²: first MF₆ binds at N–H and loses F as HF; and in this step N₂H₄ replaces the grafted group's F with NHNH₂, releasing HF", "what_changes": "the central atom M", "here": "Mo"}, {"series": "on β-Si₃N₄(0001) with 6.0 NH₂ and 6.0 NH per nm²: first MoF₆ binds at N–H and loses F as HF; and in this step HY replaces the grafted group's F with Y, releasing HF", "what_changes": "the molecule HY", "here": "N₂H₄"}], "method": {"slab": "The slab was cut from the bulk crystal, with five atomic planes. Its lowest layers are held at the bulk's places, and their cut bonds are capped with H. Its top was annealed with the learned potential PET-MAD-S 1.6, and r²SCAN+rVV10 then chose among several forms. The cell has r²SCAN+rVV10's own lattice constants. The crystal's own narrow channels run straight through the slab, to its held back. For this record DFT relaxed all but the 60 held atoms of the slab's 164 (MoSi₄₅N₆₉H₄₄F₅), in a periodic cell of 13.16 by 13.16 Å at 120° (1.50 nm²) that is 25 Å high.", "dft": "Plane-wave PAW DFT in our DFT code, with a cutoff of 570 eV (around which the plane waves fade out), the Γ point alone, Gaussian smearing of 0.01 eV and a dipole correction. Each gas is one molecule in a box, at the same cutoff. Structures were converged on r²SCAN+rVV10's own forces, to 0.03 eV/Å unless a doubt says otherwise, by our optimiser, in which a learned potential only chooses the next point. Each energy is then a single point with a search for lower electronic states, magnetic ones included. The values in HSE06-D3(BJ), rev-vdW-DF2, RPBE and ωB97M-V are such single points on r²SCAN+rVV10's structures, and not those methods' own minima or saddles. RPBE has no dispersion term, so can put a state that dispersion binds, as it does a large adsorbed molecule, far too high.", "search": "Paths were searched with the potential PET-MAD (PET-MAD-S 1.6, learned from r²SCAN without spin), with D3(BJ) added. From 16 choices of reacting atoms it relaxed 224 poses with the bonds half made, tried to climb from 34 of them to saddles, and drove the bonds from 20 other starts, and found 16 paths, repeats included. The choices were of these sorts: at the grafted Mo, with the molecule's hydrogen going straight to the F; at the grafted Mo, with the proton brought to an NH bonded to two Si; at the grafted Mo, with the proton brought to an NH₂ bonded to one Si. A second learned potential made 189 further searches for saddles and relaxed 200 poses of the adsorbed gas. The path that is given began as the second potential's proposal. 8 of the lowest paths were then tried in DFT. The record gives one that runs downhill from the gas if there is one, and otherwise the lowest, preferring those without side reactions. Each saddle has a negative curvature in DFT, and was followed down on both sides. A lower path, or another reaction altogether, may exist. Any barrier between the gas and the path's start wasn't searched for in DFT.", "zero_point_terms": "They are harmonic, from the vibrations of 13 atoms at and around the reacting bonds, with all the others held. Each is for r²SCAN+rVV10's own states, and needn't suit a method whose value is between others.", "warnings": "The optimiser's points go through the program's interface for dynamics, which can warn of a trajectory's energy whenever the search jumps to an unrelated structure. A real change of electronic state at a given structure shows against its single point, and is then listed as a doubt."}, "known_errors": ["This sort of step missed our check against measurements. Against 4 measured apparent activation energies, of silanes with silica's OH and of water with Al–CH₃, with zero-point terms added, r²SCAN+rVV10 was off by 0.27 eV on average (31% of their mean size), and too low in 2. On the same structures the error was 0.26 eV (30%) in HSE06-D3(BJ), 0.28 eV (33%) in rev-vdW-DF2, 0.48 eV (56%) in RPBE. Of 5 differences over 0.3 eV between those cases, r²SCAN+rVV10 had the right sign in 3, and was off by 0.45 eV (55%) on average. One reference was measured in supercritical CO₂, and one is our slope through two measured rates. No barrier of a metal precursor, or on a nitride, was checked. As a rough test of energies, one molecule's ligand exchanges in r²SCAN+rVV10 released this share of a whole cycle's measured heat, which includes the film's condensation: 72% for Al₂O₃.", "In 97 random steps of this kind, searched with one potential, a second search with twice the tries found a path more than 0.1 eV lower, or one with no barrier, in 16, where barriers averaged 0.9 eV. Three slower ones hadn't ended, and neither search can find a mechanism that wasn't among its routes.", "On our structures, mostly of non-metals, VASP's single points repeated 133 of r²SCAN+rVV10's barriers to 0.008 eV on average (1% of their mean size), and 159 reaction energies to 0.012 eV (1%). A finer k-mesh moved such values by under 0.01 eV on average (under 1%), and by 0.17 eV at most.", "Energies are electronic ones, extrapolated to no smearing, with no zero-point, thermal or entropy terms and no spin–orbit coupling. They hold for this slab and coverage, and the slab's size wasn't varied for this case."], "doubts": ["Some of these results are doubtful; see the notes after them."], "reacting_bonds": {"site_and_mechanism": "at the grafted Mo, with the molecule's hydrogen going straight to the F", "bonds_to_form": ["Mo159–N165"], "bonds_to_break": ["N165–H167", "Mo159–F161"], "pairs_that_the_search_drew_together": ["H167–F161"]}, "outcome": "One saddle was found on the path. The path's largest rise is from the adsorbed complex to the products apart.", "values": [{"quantity": "barrier, for a later part of the step", "definition": "The energy of the saddle less that of the adsorbed complex. The path itself starts 0.62 eV above the latter, and no barrier between those two was calculated.", "eV": {"r²SCAN+rVV10": 0.63, "HSE06-D3(BJ)": 0.48, "rev-vdW-DF2": 0.49, "RPBE": 0.34, "ωB97M-V": 0.82}, "agreement": "The slab's 4 methods with dispersion span 0.34 eV, or 54% of r²SCAN+rVV10's value.", "zero_point_term_to_add_eV": {"r²SCAN+rVV10": -0.14}}, {"quantity": "saddle's energy from the gas, for a later part of the step", "definition": "The energy of the saddle less that of the reactants apart. It's negative where the saddle lies below the gas's level.", "eV": {"r²SCAN+rVV10": -0.22, "HSE06-D3(BJ)": -0.09, "rev-vdW-DF2": -0.12, "RPBE": 0.67, "ωB97M-V": 0.02}, "agreement": "The slab's 4 methods with dispersion lie on both sides of zero, and span 0.24 eV, or 109% of r²SCAN+rVV10's value. RPBE, without dispersion, has the opposite sign to r²SCAN+rVV10.", "zero_point_term_to_add_eV": {"r²SCAN+rVV10": -0.01}}, {"quantity": "reverse barrier, for a part of the step", "definition": "The energy of the saddle less that of the path's end.", "eV": {"r²SCAN+rVV10": 0.46, "HSE06-D3(BJ)": 0.53, "rev-vdW-DF2": 0.48, "RPBE": 0.52, "ωB97M-V": 0.55}, "agreement": "The slab's 4 methods with dispersion span 0.09 eV, or 20% of r²SCAN+rVV10's value.", "zero_point_term_to_add_eV": {"r²SCAN+rVV10": -0.04}}, {"quantity": "largest rise", "definition": "Each method's own largest rise from one state to a later one, between the reactants and the products, among the states that it calculated. In r²SCAN+rVV10 it's from the adsorbed complex to the products apart.", "eV": {"r²SCAN+rVV10": 0.96, "HSE06-D3(BJ)": 0.67, "rev-vdW-DF2": 0.67, "RPBE": 0.67, "ωB97M-V": 1.01}, "agreement": "The slab's 4 methods with dispersion span 0.34 eV, or 35% of r²SCAN+rVV10's value.", "zero_point_term_to_add_eV": {"r²SCAN+rVV10": -0.18}}, {"quantity": "adsorption energy", "definition": "The energy of the adsorbed complex less that of the reactants apart. It's negative where the gas binds, before it reacts. Only places near the reacting sites were searched.", "eV": {"r²SCAN+rVV10": -0.85, "HSE06-D3(BJ)": -0.57, "rev-vdW-DF2": -0.61, "RPBE": 0.33, "ωB97M-V": -0.8}, "agreement": "The slab's 4 methods with dispersion agree on the sign, and span 0.28 eV, or 33% of r²SCAN+rVV10's value. RPBE, without dispersion, has the opposite sign to r²SCAN+rVV10.", "zero_point_term_to_add_eV": {"r²SCAN+rVV10": 0.14}}, {"quantity": "reaction energy", "definition": "The energy of the products apart less that of the reactants apart. It's negative where the step releases energy. The surface after was relaxed from this path's end, and may not be in its lowest form.", "eV": {"r²SCAN+rVV10": 0.11, "HSE06-D3(BJ)": 0.06, "rev-vdW-DF2": 0.06, "RPBE": 0.38, "ωB97M-V": 0.21}, "agreement": "The slab's 4 methods with dispersion agree on the sign, and span 0.15 eV, or 136% of r²SCAN+rVV10's value. RPBE, without dispersion, has the same sign as r²SCAN+rVV10.", "zero_point_term_to_add_eV": {"r²SCAN+rVV10": -0.05}}, {"quantity": "reaction energy to the lowest product found", "definition": "The same equation's energy, to the lowest product of a separate search over sites and conformers, which a learned potential proposed and DFT relaxed. No path to that product was calculated. This case's series take this value. Its route or site, before it relaxed: at the grafted Mo, with the molecule's hydrogen going straight to the F. In it Mo159 is bonded to N134, F161, F164, N165, F160 and F162; N165 is bonded to H168, N166 and Mo159. It's the lower of the two in r²SCAN+rVV10, but in RPBE the product of the plain reaction energy lies lower.", "eV": {"r²SCAN+rVV10": 0.02, "HSE06-D3(BJ)": 0.02, "rev-vdW-DF2": 0.03, "RPBE": 0.46, "ωB97M-V": 0.09}, "agreement": "The slab's 4 methods with dispersion agree on the sign, and span 0.07 eV."}, {"quantity": "reaction energy before anything leaves", "definition": "The energy of the path's end less that of the reactants apart.", "eV": {"r²SCAN+rVV10": -0.68, "HSE06-D3(BJ)": -0.61, "rev-vdW-DF2": -0.6, "RPBE": 0.14, "ωB97M-V": -0.54}, "agreement": "The slab's 4 methods with dispersion agree on the sign, and span 0.14 eV, or 21% of r²SCAN+rVV10's value. RPBE, without dispersion, has the opposite sign to r²SCAN+rVV10.", "zero_point_term_to_add_eV": {"r²SCAN+rVV10": 0.03}}, {"quantity": "desorption energy of what leaves", "definition": "The energy of the products apart less that of the path's end. It includes the surface's relaxation afterwards, and no barrier to it was searched for.", "eV": {"r²SCAN+rVV10": 0.79, "HSE06-D3(BJ)": 0.67, "rev-vdW-DF2": 0.66, "RPBE": 0.24, "ωB97M-V": 0.74}, "agreement": "The slab's 4 methods with dispersion agree on the sign, and span 0.13 eV, or 16% of r²SCAN+rVV10's value. RPBE, without dispersion, has the same sign as r²SCAN+rVV10.", "zero_point_term_to_add_eV": {"r²SCAN+rVV10": -0.08}}], "notes": ["No rate is given, since the barrier or the vibrations that were calculated don't support one.", "In ωB97M-V the atoms' moments differ much from r²SCAN+rVV10's in the path's end and the surface after the step."], "states": {"about": "All of these are r²SCAN+rVV10's, unless a key names another method. An atom's number is its place in the cell, and a bonded neighbour is any atom within about 1.3 times the sum of the covalent radii, which at a saddle can be a mere contact. Energies count from the surface before the step, with any arriving gas far away. An imaginary wavenumber is from DFT's curvature along a direction that the optimiser's model gave, so its size is a lower limit. Stiff vibrations are the harmonic ones above 1300 cm⁻¹, of the atoms around the reacting bonds alone. A slab's gap and edges are those of the whole thin slab at its k-points, surface states and underside included, so they aren't the material's own. Where a molecule has no bound empty level, its LUMO is a state of its box. The dipole is the whole cell's, and is positive where its positive end is on top.", "in_order": [{"state": "the surface before the step", "is": "a minimum", "lengths_Å": {"Mo159–F161": 1.9}, "bonded_neighbours_Å": {"Mo159": "N134 1.77, F163 1.88, F164 1.90, F161 1.90, F162 1.90, F160 1.91", "F161": "Mo159 1.90"}, "bader_charges_e": {"Mo159": 2.99, "F161": -0.66}, "gap_eV": {"r²SCAN+rVV10": 1.73, "HSE06-D3(BJ)": 2.74}, "band_edges_from_the_vacuum_eV": {"r²SCAN+rVV10": {"highest_filled": -6.31, "lowest_empty": -4.58}, "HSE06-D3(BJ)": {"highest_filled": -6.96, "lowest_empty": -4.23}}, "dipole_e_Å": -0.95}, {"state": "the arriving gas", "is": "a molecule of N₂H₄", "lengths_Å": {"N165–H167": 1.02}, "stiff_vibrations_per_cm": [1304, 1337, 1673, 1687, 3440, 3453, 3546, 3553], "bonded_neighbours_Å": {"N165": "H168 1.01, H167 1.02, N166 1.43", "H167": "N165 1.02"}, "bader_charges_e": {"N165": -0.69, "H167": 0.33}, "homo_lumo_gap_eV": {"r²SCAN+rVV10": 5.77, "HSE06-D3(BJ)": 6.32}}, {"state": "the adsorbed complex", "is": "a minimum off the path, the lowest that was found with the gas whole, which may lie at another site", "energy_eV": -0.85, "lengths_Å": {"N165–H167": 1.02, "N165–Mo159": 2.31, "H170–F163": 1.83}, "stiff_vibrations_per_cm": [1313, 1366, 1634, 1652, 3404, 3426, 3510, 3521], "bonded_neighbours_Å": {"Mo159": "N134 1.76, N165 2.31, F160 1.93, F164 1.94, F162 1.94, F163 1.94, F161 1.98", "F163": "Mo159 1.94", "N165": "H167 1.02, H168 1.02, N166 1.43, Mo159 2.31", "H167": "N165 1.02", "H170": "N166 1.02"}, "bader_charges_e": {"Mo159": 2.9, "F163": -0.67, "N165": -0.71, "H167": 0.42, "H170": 0.44, "sum over the atoms from the gas": 0.21}, "gap_eV": {"r²SCAN+rVV10": 2.54, "HSE06-D3(BJ)": 3.46}, "dipole_e_Å": -0.44}, {"state": "the path's start", "is": "a minimum", "energy_eV": -0.23, "lengths_Å": {"Mo159–N165": 2.19, "N165–H167": 1.11, "Mo159–F161": 3.79, "H167–F161": 1.38}}, {"state": "the saddle", "is": "a saddle", "energy_eV": -0.22, "lengths_Å": {"Mo159–N165": 2.14, "N165–H167": 1.21, "Mo159–F161": 3.69, "H167–F161": 1.21}, "angles_deg": {"H167–N165–Mo159": 107, "F161–Mo159–N165": 38}, "imaginary_wavenumber_per_cm": 71, "stiff_vibrations_per_cm": [1410, 1524, 1622, 1686, 3416, 3432, 3537], "bonded_neighbours_Å": {"Mo159": "N134 1.74, N165 2.14, F164 1.89, F163 1.91, F160 1.92, F162 1.95", "F161": "H167 1.21", "N165": "H168 1.02, H167 1.21, N166 1.41, Mo159 2.14", "H167": "N165 1.21, F161 1.21"}, "bader_charges_e": {"Mo159": 2.78, "F161": -0.79, "N165": -0.78, "H167": 0.6}, "gap_eV": {"r²SCAN+rVV10": 1.91, "HSE06-D3(BJ)": 2.8}, "dipole_e_Å": -0.55}, {"state": "the path's end", "is": "a minimum", "energy_eV": -0.68, "lengths_Å": {"Mo159–N165": 1.96, "N165–H167": 2.7, "Mo159–F161": 3.51, "H167–F161": 0.98}, "stiff_vibrations_per_cm": [1501, 1611, 2900, 3436, 3466, 3596], "bonded_neighbours_Å": {"Mo159": "N134 1.76, N165 1.96, F160 1.94, F164 1.95, F162 1.95, F163 1.99", "F161": "H167 0.98", "N165": "H168 1.02, N166 1.36, Mo159 1.96", "H167": "F161 0.98"}, "bader_charges_e": {"Mo159": 2.72, "F161": -0.8, "N165": -0.69, "H167": 0.75}, "gap_eV": {"r²SCAN+rVV10": 2.44, "HSE06-D3(BJ)": 3.15}, "dipole_e_Å": -0.64}, {"state": "the surface after the step", "is": "a minimum", "lengths_Å": {"Mo159–N165": 1.96}, "stiff_vibrations_per_cm": [1504, 1617, 3441, 3455, 3567], "bonded_neighbours_Å": {"Mo159": "N134 1.77, N165 1.96, F162 1.93, F160 1.94, F163 1.95, F164 1.96", "N165": "H168 1.02, N166 1.37, Mo159 1.96"}, "bader_charges_e": {"Mo159": 2.77, "N165": -0.71}, "gap_eV": {"r²SCAN+rVV10": 2.38, "HSE06-D3(BJ)": 3.14}, "band_edges_from_the_vacuum_eV": {"r²SCAN+rVV10": {"highest_filled": -5.39, "lowest_empty": -3.02}, "HSE06-D3(BJ)": {"highest_filled": -5.96, "lowest_empty": -2.82}}, "dipole_e_Å": -0.68}, {"state": "the leaving gas", "is": "a molecule of HF", "lengths_Å": {"H167–F161": 0.92}, "stiff_vibrations_per_cm": [4092], "bonded_neighbours_Å": {"F161": "H167 0.92", "H167": "F161 0.92"}, "bader_charges_e": {"F161": -0.72, "H167": 0.72}, "homo_lumo_gap_eV": {"r²SCAN+rVV10": 9.74, "HSE06-D3(BJ)": 10.74}}]}, "structures": {"about": "Positions in Å of the reacting groups and the atoms that hold them, with the vacuum along +z. The slab is periodic in its plane, so two bonded atoms may be printed a cell apart. The minima and saddles are r²SCAN+rVV10's.", "the path's start": "N134 2.10 8.99 14.40; Mo159 2.69 8.64 15.99; F160 1.98 8.51 17.75; F161 -0.61 10.45 15.62; F162 4.09 9.92 16.37; F163 1.95 6.87 15.96; F164 4.29 7.71 15.57; N165 1.73 10.56 16.40; N166 1.94 11.20 17.64; H167 0.65 10.45 16.19; H168 2.03 11.22 15.67; H169 2.95 11.28 17.77; H170 1.60 10.56 18.35", "the saddle": "N134 2.15 8.98 14.38; Mo159 2.71 8.65 16.00; F160 2.36 8.58 17.88; F161 -0.54 10.39 15.76; F162 4.18 9.92 16.18; F163 1.73 7.01 16.07; F164 4.24 7.58 15.69; N165 1.78 10.53 16.41; N166 2.02 11.21 17.62; H167 0.59 10.39 16.20; H168 2.02 11.17 15.65; H169 3.01 11.42 17.67; H170 1.82 10.55 18.37", "the path's end": "N134 1.94 8.90 14.39; Mo159 2.54 8.50 16.00; F160 3.33 8.52 17.77; F161 -0.44 10.36 16.09; F162 4.34 8.15 15.36; F163 0.75 8.43 16.88; F164 2.34 6.56 16.00; N165 2.59 10.43 16.36; N166 2.71 11.04 17.57; H167 0.03 9.60 16.48; H168 2.18 11.07 15.69; H169 3.00 12.01 17.52; H170 3.24 10.46 18.21"}, "notes_on_the_results": {"doubts": ["The path's start lies 0.62 eV above the adsorbed complex. No path up to it was converged, so a higher saddle may lie there. Or a much easier way may start from that complex.", "At the path's start Mo159–F161 parted already. No saddle was located for that, and one may lie higher."]}, "run_times": ["search for the lowest product with the learned potential PET-MAD and D3(BJ), 2 runs (166 to 170 atoms): 461 to 1,309 s each on 16 vCPUs (AMD EPYC, Intel Xeon).", "first guesses at the step's saddles with the learned potential PET-MAD and D3(BJ), 2 runs (166 to 170 atoms): 509 to 756 s each on 16 vCPUs (AMD EPYC, Intel Xeon).", "relaxations with a learned potential, and not DFT, 3 runs (164 to 170 atoms): 54 to 63 s each on one shared H100.", "checks of the proposed structures with the learned potential PET-MAD and D3(BJ), 3 runs (166 to 170 atoms): 41 to 577 s each on 8 vCPUs (AMD EPYC, Intel Xeon).", "r²SCAN+rVV10 relaxation in our DFT code, with the learned potential PET-MAD choosing the steps, 15 runs (159 to 170 atoms): 34 to 202 s each on 16 vCPUs (AMD EPYC, Intel Xeon).", "r²SCAN+rVV10 single point in our DFT code, with a search for lower electronic states, 18 runs (159 to 170 atoms): 52 to 295 s each on 16 vCPUs (AMD EPYC, Intel Xeon).", "r²SCAN+rVV10 relaxation of a molecule in our DFT code, with the learned potential PET-MAD choosing the steps, 3 runs (2 to 7 atoms): 20 to 45 s each on 8 vCPUs (AMD EPYC, Intel Xeon).", "r²SCAN+rVV10 single point of a molecule in our DFT code, with a search for lower electronic states, 3 runs (2 to 7 atoms): 23 to 40 s each on 8 vCPUs (AMD EPYC, Intel Xeon).", "search for the step's paths with the learned potential PET-MAD and D3(BJ) (170 atoms): 15,421 s on 16 vCPUs (AMD EPYC).", "searches for saddles and their ends with a learned potential, and not DFT, 3 runs (170 atoms): 68 to 476 s each on one shared H100.", "turning groups about their bonds, with no energies: 3 s on 4 vCPUs (AMD EPYC).", "r²SCAN+rVV10 search for saddles and their ends in our DFT code, with the learned potential PET-MAD choosing the steps, 3 runs (170 atoms): 1,346 to 4,964 s each on 16 vCPUs (AMD EPYC).", "rev-vdW-DF2 single point in our DFT code, with a search for lower electronic states, 2 runs (164 to 168 atoms): 70 to 99 s each on 16 vCPUs (AMD EPYC).", "RPBE single point in our DFT code, with a search for lower electronic states, 2 runs (164 to 168 atoms): 62 to 78 s each on 16 vCPUs (Intel Xeon).", "HSE06-D3(BJ) single point in our DFT code, with a search for lower electronic states, 2 runs (164 to 168 atoms): 21 to 27 s each on one H200.", "ωB97M-V single point in our DFT code, with a search for lower electronic states (168 atoms): 40 s on one H200.", "rev-vdW-DF2 single point of a molecule in our DFT code, with a search for lower electronic states, 2 runs (2 to 6 atoms): 22 to 23 s each on 8 vCPUs (AMD EPYC).", "RPBE single point of a molecule in our DFT code, with a search for lower electronic states, 2 runs (2 to 6 atoms): 11 s each on 8 vCPUs (AMD EPYC).", "HSE06-D3(BJ) single point of a molecule in our DFT code, with a search for lower electronic states, 2 runs (2 to 6 atoms): 20 to 23 s each on 8 vCPUs (AMD EPYC).", "ωB97M-V single point of a molecule in our DFT code, with a search for lower electronic states, 2 runs (2 to 6 atoms): 65 to 74 s each on 8 vCPUs (AMD EPYC).", "ωB97M-V single point in our DFT code, with a search for lower electronic states (164 atoms): 39 s on one H100.", "rev-vdW-DF2 single points on 4 structures in our DFT code, with a search for lower electronic states (170 atoms): 302 s on 16 vCPUs (AMD EPYC).", "RPBE single points on 4 structures in our DFT code, with a search for lower electronic states (170 atoms): 212 s on 16 vCPUs (Intel Xeon).", "HSE06-D3(BJ) single points on 4 structures in our DFT code, with a search for lower electronic states (170 atoms): 79 s on one H200.", "ωB97M-V single points on 4 structures in our DFT code, with a search for lower electronic states (170 atoms): 170 s on one H200.", "r²SCAN+rVV10 force constants by finite differences in our DFT code, 5 runs (164 to 170 atoms): 504 to 2,537 s each on 16 vCPUs (AMD EPYC, Intel Xeon).", "r²SCAN+rVV10 force constants by finite differences in our DFT code, 2 runs (2 to 6 atoms): 52 to 117 s each on 8 vCPUs (AMD EPYC)."]}